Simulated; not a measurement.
{"formula": "Ba4Nb2O9", "space_group": "P6_3/m", "property": "lattice thermal conductivity", "of": {"temperature_K": 600}, "method": {"name": "the phonons' Boltzmann equation by relaxation times, with three-phonon and isotope scattering, and wave-like tunnelling between branches, on forces from r²SCAN", "program": "The DFT code and phono3py 4.13, with our own scripts for the force constants", "known_error": "In our tests near 300 K, some in PBEsol, crystals that were too anharmonic for this method or had imaginary modes came out at 0.3 to 4 times the measured value."}, "notes": ["The crystal is taken as perfectly ordered, and any mixing of its elements on one kind of site, as in a solid solution, would usually lower the conductivity, and greatly if their masses differ widely.", "The remaining notes are on the crystal's structure and ground state.", "In a wide-gap oxide of Ti, V, Nb, Ta, Mo or W, the gap in r²SCAN is typically 0 to 15% below the measured edge of absorption, by our tests."], "caution": "Some of these results are doubtful; see the notes after them.", "values": {"conductivity_W_per_m_K": null}, "structure": {"cell": {"a": 6.09, "c": 16.548}, "sites": [["Ba", "2a", 0, 0, 0.25], ["Ba", "2b", 0, 0, 0], ["Ba", "4f", "1/3", "2/3", 0.1352], ["Nb", "4f", "1/3", "2/3", 0.6591], ["O", "6h", 0.4731, 0.0431, 0.25], ["O", "12i", 0.1102, 0.3554, 0.6088]], "relaxed_in": "r²SCAN", "starting_structure": "a calculated one from the Materials Project"}, "ground_state": {"method": "r²SCAN", "program": "dft", "energy_above_hull_meV_per_atom": 0, "magnetic_order": "none"}, "notes_on_the_results": {"notes": ["The conductivity isn't settled, since the fitted force constants give imaginary phonons, among them one of 4i cm⁻¹ at M (in the Brillouin zone of P6_3/m), with 40% of its kinetic energy on Ba, 35% on O and 25% on Nb, which may be the fit's error or a real instability.", "With the imaginary modes simply left out, phono3py gives 0.88 W/(m K) at 600 K, as a mean over directions, with principal values from 0.77 to 0.93. That is by relaxation times and tunnelling, and without four-phonon scattering. It may be far off, and counts as no value. In our test in DFT, five real crystals with modes of up to 110i cm⁻¹ came out at 0.3 to 1.9 times their measured conductivities.", "In its harmonic spectrum, by frozen waves, a mode at Γ or on the zone's boundary is too soft, beside the calculation's noise, to be sure of its frequency or that it's real."]}, "run_times": {"this_property": ["Drawing of randomly displaced supercells: 2 s on 4 vCPUs (Intel Xeon).", "r²SCAN single point, 52 runs: from 15 s (90 atoms, 2 k-points) to 2.7 min (150 atoms, 3 k-points) on 16 vCPUs, summing to 42 min.", "r²SCAN DFPT permittivity and Born charges with their ground state (30 atoms, 32 k-points): 8.2 min on 16 vCPUs (Intel Xeon).", "phono3py, harmonic phonons, after a fit of force constants to given forces (30 atoms, 147 q-points): 77 s on 16 vCPUs (Intel Xeon).", "phono3py, phonon Boltzmann transport by relaxation times with three-phonon scattering, after a fit of force constants to given forces (30 atoms, 147 q-points): 2.0 min on 16 vCPUs (Intel Xeon).", "Together these used 14 vCPU-hours."]}}